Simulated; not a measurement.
{"formula": "K3Au3Sb2", "space_group": "R-3m", "property": "self-trapping of a carrier as a small polaron", "of": {"carrier": "hole"}, "method": {"name": "r²SCAN+rVV10 supercell at one k-point, searched from several distortions in PBEsol, with the carrier's self-interaction avoided by taking its energy from an orbital of the distorted, neutral cell and its forces from a run with a twentieth of it", "program": "VASP 6.6.1, with our DFT code for the permittivities", "known_error": "In 34 cases in oxides and halides, of which only three were free holes, it agreed with measurement on whether a carrier traps itself."}, "notes": ["A starting distortion around a single atom was calculated for Sb and Au, and for no other element.", "The values leave out spin–orbit coupling.", "The remaining notes are on the crystal's structure and ground state.", "Without spin–orbit coupling, a narrow gap in r²SCAN+rVV10 of a compound of Sb, Te, Hg or Tl can be too wide as well as too narrow.", "With spin–orbit coupling a gap in r²SCAN+rVV10 is usually too narrow, so it needn't be nearer the real one than the gap without."], "values": {"trapping_energy_eV": 0.0}, "structure": {"cell": {"a": 6.154, "c": 21.542}, "sites": [["K", "3a", 0, 0, 0], ["K", "6c", 0, 0, 0.4204], ["Au", "9d", 0.5, 0, 0.5], ["Sb", "6c", 0, 0, 0.2599]], "relaxed_in": "r²SCAN+rVV10", "starting_structure": "a measured one from the Crystallography Open Database"}, "ground_state": {"method": "r²SCAN+rVV10", "program": "our DFT code", "energy_above_hull_meV_per_atom": 0, "magnetic_order": "none"}, "notes_on_the_results": {"notes": ["The supercell has 48 atoms, and its images lie 11.8 Å apart. In that cell, at one mean-value k-point, away from Γ, VASP relaxed two starting distortions with PBEsol, in which none bound the hole, and then the likeliest of them with r²SCAN+rVV10. In r²SCAN+rVV10, at that k-point, the undistorted cell's highest filled orbital is 52% on Sb, 40% on Au and 8% on K, counting only what lies within spheres about the atoms.", "No self-trapped hole was found. From the likeliest starting structure it spread too far to count as localised in both functionals, even when the forces that it exerts on the atoms were artificially increased. So the trapping energy is given as 0. A large polaron, wider than the cell, isn't ruled out."]}, "run_times": {"this_property": ["Our DFT code, r²SCAN single point, 2 runs (8 atoms): 7 s (50 k-points) and 10 s (196 k-points) on 4 vCPUs (AMD EPYC).", "Our DFT code, r²SCAN single point with band energies, 2 runs (8 atoms, 50 k-points): 9 s (bands at 26 k-points) and 13 s (bands at 48 k-points) on 4 vCPUs (AMD EPYC).", "Our DFT code, r²SCAN DFPT Γ-point phonons, permittivity and Born charges with their ground state (8 atoms, 108 k-points, 7×7×7 k-mesh for the density and further k-points of its own for the field's response): 2.6 min on 16 vCPUs (Intel Xeon)."]}}